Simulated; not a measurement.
{"formula": "V4W5Mo2", "space_group": "C2/m", "property": "orbital make-up of the electronic states", "method": {"name": "r²SCAN, with Löwdin's projections of the states", "program": "our DFT code", "known_error": "In our tests on 61 crystals, our DFT code and VASP agreed within 0.05 eV on a centre and 1 point on a share nine times in ten, but another choice of orbitals often changes a share by 10 to 60% of itself, and typically moves a centre by 0.1 eV, or by 0.3 for an early metal's d and 0.7 for a metal's p."}, "notes": ["Our DFT code projects the states on free atoms' orbitals, made orthogonal by Löwdin's method, and our own script averages over energy, so counts and shares are approximate.", "A shell's centre is the mean energy of the middle 80% of its filled states, over all its element's atoms, and its marks are the means around their 10% and 90% points. Its count includes its share of the bonds, so a formally empty shell has one too.", "Energies are from the Fermi level, and states are counted down to −17 eV. A shell may have gaps between its marks, so its centre is a mean and needn't be a level. Weight in a distant band can pull a mark far out, and the centre too.", "Densities of states are of both spins, and are converged to about 5%, except beside narrow peaks and in dips. Those at the Fermi level are averaged over about 0.1 eV, so beside a steep edge they take in its tail.", "The rest of the states lies in shells that aren't named, such as most elements' outer s, or in no orbital, as between the atoms. Most metals' empty p shells aren't projected on, so their neighbours' counts and shares take in part of that weight.", "These states are calculated without spin–orbit coupling, which would split W 5d."], "structure": {"cell": {"a": 27.793, "b": 4.359, "c": 2.707, "beta": 93.77}, "sites": [["V", "4i", 0.1815, 0, 0.457], ["V", "4i", 0.4558, 0, 0.6337], ["W", "2a", 0, 0, 0], ["W", "4i", 0.273, 0, 0.1837], ["W", "4i", 0.3642, 0, 0.9121], ["Mo", "4i", 0.0906, 0, 0.7268]], "relaxed_in": "r²SCAN", "starting_structure": "a calculated one from the Alexandria database"}, "values": {"filled_shells": {"V 3d": {"electrons_per_atom": 3.9, "centre_eV": -1.58, "lower_mark_eV": -3.8, "upper_mark_eV": -0.4}, "W 5d": {"electrons_per_atom": 5.0, "centre_eV": -2.56, "lower_mark_eV": -4.4, "upper_mark_eV": -0.8}, "Mo 4d": {"electrons_per_atom": 5.3, "centre_eV": -2.54, "lower_mark_eV": -4.4, "upper_mark_eV": -0.8}}, "states_at_the_fermi_level_per_eV_per_atom": 0.51, "mean_states_per_eV_per_atom_in_ranges_from_the_fermi_level": {"−1.5 to 0 eV": 1.18, "−0.3 to 0 eV": 0.69, "0 to 0.3 eV": 0.45, "0 to 1.5 eV": 0.57}, "shares_at_the_fermi_level_percent": {"V 3d": 45, "W 5d": 24, "Mo 4d": 10, "the rest": 20}, "states_at_the_fermi_level_per_eV_per_atom_of_its_element": {"V 3d": 0.63, "W 5d": 0.27, "Mo 4d": 0.29}}, "ground_state": {"method": "r²SCAN", "program": "our DFT code", "energy_above_hull_meV_per_atom": 10, "magnetic_order": "none"}, "notes_on_the_results": {"notes": ["Within 1.5 eV of the Fermi level the density of states, per eV and atom and averaged over about 0.1 eV, is highest (1.46) at −0.95 eV. It stays above half of that from −2.78 to −0.18 eV, which reaches beyond those 1.5 eV. Within 1.5 eV of the Fermi level it is lowest (0.41) at +0.50 eV."]}, "run_times": {"this_property": ["Our DFT code, r²SCAN single point with density of states (11 atoms, 832 k-points, 5,400-point k-mesh for the density of states): 1.9 min on 16 vCPUs (AMD EPYC)."]}}